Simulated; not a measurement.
{"formula": "Cu2CdO4", "space_group": "I4_1/amd", "property": "large polarons", "method": {"name": "r²SCAN, by Fröhlich's model and Feynman's solution of it, from the band masses, the Born charges and the vibrations at Γ", "program": "dft", "known_error": "In our tests on six simple semiconductors and halides, the electrons' coupling lay within 20% of the value that follows from measurements in five (listed by Devreese, arXiv:cond-mat/0004497) and was half of it in CuCl (whose measured phonon we took from memory), and holes, edges of d or f bands and compounds of Pb, Bi or Po weren't tested."}, "notes": ["Masses are in electron masses, at the polar phonons' energy from each band edge, and α is the Fröhlich coupling. The model leaves out short-range forces, which can trap a carrier whatever its α.", "Here k is in the reciprocal vectors of the cell that is given.", "The remaining notes are on the crystal's structure and ground state.", "The gap of an oxide of Zn, Cd, In or tetravalent Sn in r²SCAN is often half the real one."], "caution": "Some of these results are doubtful; see the notes after them.", "values": {"electron_frohlich_coupling": null, "electron_polaron_binding_meV": null, "electron_polaron_mass_m_e": null, "hole_frohlich_coupling": null, "hole_polaron_binding_meV": null, "hole_polaron_mass_m_e": null, "mean_longitudinal_polar_phonon_meV": null}, "structure": {"origin_choice": 2, "cell": {"a": 5.452, "c": 11.532}, "sites": [["Cu", "8c", 0, 0, 0], ["Cd", "4b", 0, 0.25, 0.375], ["O", "16h", 0, 0.0279, 0.7609]], "relaxed_in": "r²SCAN", "starting_structure": "a calculated one from the Alexandria database"}, "ground_state": {"method": "r²SCAN", "program": "dft", "energy_above_hull_meV_per_atom": 76, "magnetic_order": "none"}, "notes_on_the_results": {"notes": ["A polar vibration is so soft that the coupling depends on small errors in the forces. The lowest polar one lies at 38 cm⁻¹, and its kinetic energy is 49% Cu, 27% Cd and 24% O. Adding (2.5 meV)² to the square of each vibration's energy changes the coupling by more than our limit of 8%.", "ε∞ is 6.71 and ε₀ is 14.6, and 1/ε∞ − 1/ε₀, as a mean over directions, is 0.0778. The longitudinal polar modes that screen most lie between 6 and 86 meV. One mean stands for them only roughly. Of all this, only ε∞ counts as a value.", "Electrons, at a point near k = (0.5, 0.47, 0.46): the conductivity mass is 1.9, and α uses ⟨√m⟩² = 2.6, over 2 bands. Summed over the polar modes, α is 3.56, and with a mean phonon of 23 meV the length √(ħ/2mω) is 7.9 Å. The polaron is bound by 86.4 meV, and its mass is 5.4. With the band's anisotropy, the coupling is taken to add to the polaron's mass as α = 4.24 would in a round band. The bands' mixing, which is left out, would make the polaron heavier. By direction and band, the masses run from about 0.46 to 82 or more, so one mass stands for them only roughly. None of these numbers for the electrons counts as a value, since they rest on that soft vibration.", "Holes, at Γ: the conductivity mass is 2.1, and α uses ⟨√m⟩² = 2.1, over 2 bands. Summed over the polar modes, α is 3.30, and with a mean phonon of 22 meV the length √(ħ/2mω) is 9.2 Å. The polaron is bound by 75.0 meV, and its mass is 4.4. The bands' mixing, which is left out, would make the polaron heavier. None of these numbers for the holes counts as a value, since they rest on that soft vibration, and since in r²SCAN another valley at a point near k = (0.3, 0, 0), or a flat stretch of the band, lies within 0.05 eV of their edge, and the model leaves that out.", "With so narrow a calculated gap, ε∞ and a light band's mass can be far off, and the polarons' values with them.", "The remaining notes are on the crystal's structure and ground state.", "The crystal lies 76 meV per atom above another structure of this formula, one from the Materials Project in space group I4_1/a."]}, "run_times": {"this_property": ["r²SCAN DFPT Γ-point phonons, permittivity and Born charges with their ground state (14 atoms, 147 k-points, further k-points of its own for the field's response): 54 s on 16 vCPUs (AMD EPYC).", "r²SCAN DFPT Γ-point phonons with their ground state (14 atoms, 600 k-points): 1.9 min on 16 vCPUs (AMD EPYC).", "r²SCAN single point with band energies (14 atoms, 147 k-points, bands at 393 k-points): 18 s on 16 vCPUs (AMD EPYC).", "r²SCAN single point with band energies, 5 runs (14 atoms, 147 k-points): from 9 s (bands at 1 k-point) to 14 s (bands at 49 k-points) on 4 vCPUs (AMD EPYC), summing to 53 s.", "Together these used 54 vCPU-minutes."]}}